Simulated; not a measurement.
{"formula": "Ba4SiAs4", "space_group": "P4_2/nmc", "property": "electric field gradients and quadrupole couplings", "method": {"name": "r²SCAN+rVV10", "program": "dft", "known_error": "In our tests on 74 crystals, 83 quadrupole couplings of various elements lay typically 10% from the measured ones, and within 25% four times in five, though small ones can be far off."}, "notes": ["The gradients are for atoms at rest. Vzz is the tensor's principal value of largest size. A coupling is the size of eQVzz/h, for the isotope's tabulated quadrupole moment Q (Stone, IAEA, INDC(NDS)-0833, 2021)."], "caution": "Some of these results are doubtful; see the notes after them.", "values": {"sites": {"Ba": {"Vzz_1e21_V_per_m2": 5.34, "asymmetry": 0.97, "isotope": "137Ba", "quadrupole_coupling_size_MHz": 30.5, "highest_NQR_line_MHz": 17.4}, "Si": {"Vzz_1e21_V_per_m2": 0.17, "asymmetry": 0.0}, "As": {"Vzz_1e21_V_per_m2": 19.3, "asymmetry": 0.32, "Vzz_axis": "towards a neighbouring Si", "isotope": "75As", "quadrupole_coupling_size_MHz": 145, "highest_NQR_line_MHz": 73.9}}}, "structure": {"origin_choice": 2, "cell": {"a": 9.333, "c": 6.796}, "sites": [["Ba", "8g", 0.25, 0.019, 0.5671], ["Si", "2a", 0.75, 0.25, 0.75], ["As", "8g", 0.25, 0.533, 0.0564]], "relaxed_in": "r²SCAN+rVV10", "starting_structure": "a calculated one from the Alexandria database"}, "ground_state": {"method": "r²SCAN+rVV10", "program": "dft", "energy_above_hull_meV_per_atom": 31, "magnetic_order": "none"}, "notes_on_the_results": {"notes": ["By Löwdin's projections, As's p orbital along the axis of Vzz holds 1.08 electrons, and the two across it 1.43 each on average. These counts move charge from anions to cations, so they compare only between sites with like neighbours, and to about 0.03 electron. In our tests such counts followed large changes of a gradient, but not always those of about 10%.", "Where the asymmetry is near 1, Vzz's sign and axis say little.", "The remaining notes are on the crystal's structure and ground state.", "The crystal lies 31 meV per atom above another structure of this formula, a measured one (COD 1536002) in space group P-43n.", "At its size, the gap in r²SCAN+rVV10 is typically 20 to 40% too narrow, by our tests, and can be under half the real one."]}, "run_times": {"this_property": ["r²SCAN+rVV10 single point with electric field gradients (18 atoms, 72 k-points): 34 s on 4 vCPUs (AMD EPYC).", "r²SCAN+rVV10 single point (18 atoms, 72 k-points): 45 s on 4 vCPUs (AMD EPYC).", "Together these used 5.3 vCPU-minutes."]}}